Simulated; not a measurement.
{"formula": "Ti2TeSe6", "space_group": "C2/m", "property": "Seebeck coefficient against doping and temperature", "of": {"carriers": "holes"}, "method": {"name": "Boltzmann equation at a constant relaxation time, on HSE06's bands with spin–orbit coupling, as our own script fitted them to its levels and r²SCAN's", "program": "The DFT code and BoltzTraP2 26.3.1", "known_error": "In our tests on five undoped semimetals at 300 K, it had the wrong sign in two, and missed the measured coefficients by 8 to 79 μV/K, while it gave another, Fe₂VAl, a false gap of about 1 eV. In later tests with the DFT code on ScAs and WSi₂, whose bands overlap by over 1 eV, it had the right signs, and missed their small coefficients by up to 7 μV/K. In our tests on 16 doped crystals with gaps under 1 eV in r²SCAN, it missed 66 measured coefficients by 20 μV/K in the median, and nine in ten by under 70."}, "notes": ["BoltzTraP2 interpolated the bands from 423 k-points that symmetry leaves distinct, and misses further points near the edges by about 1 meV.", "The undoped values hang on the gap, and the coefficient above all on the assumption that electrons and holes have the same relaxation time. At 300 K they hold only for a perfect crystal, since a real one's defects can outnumber so few carriers.", "Each mass is that of one parabolic band with as many holes and the same conductivity or Seebeck coefficient. Those are of the holes alone, and count the undoped crystal's own among them.", "The values without an axis are for grains of all orientations side by side. In so low a symmetry the axes are the conductivity's principal ones, which are found anew at each doping and temperature.", "While one sign of carrier conducts, the coefficient depends on how the relaxation time changes with energy, and not on its length. The second set of values has scattering in proportion to the density of states, which in doped crystals missed measurements by more, nearly always falling short, and sometimes had the wrong sign.", "The highest power factor is sought among the dopings of 10¹⁷ to 10²¹ per cm³ that give the coefficient the carriers' own sign, and leave the Fermi level within 0.5 eV of the gap.", "Doping only moves the Fermi level in the static crystal's bands, which is crude at 10²¹ per cm³. Phonon drag and polarons are left out, and whether the crystal can be so doped or so heated isn't calculated."], "caution": "Some of these results are doubtful; see the notes after them.", "values": {"net_doping_per_cm3": [1e+18, 1e+19, 1e+20, 1e+21], "seebeck_coefficient_microvolt_per_K": {"300 K": [429, 237, 84, 31], "600 K": [139, 300, 154, 58], "900 K": [60, 132, 199, 84]}, "seebeck_coefficient_with_scattering_by_density_of_states_microvolt_per_K": {"300 K": [376, 187, 44, 4], "600 K": [295, 258, 92, 7], "900 K": [206, 210, 130, 17]}, "seebeck_coefficient_by_axis_microvolt_per_K": {"best conducting": {"300 K": [429, 237, 84, 23], "600 K": [-4, 312, 151, 42], "900 K": [-29, 187, 193, 107]}, "second": {"300 K": [428, 236, 83, 40], "600 K": [267, 280, 158, 75], "900 K": [135, 57, 205, 62]}, "third": {"300 K": [435, 242, 88, 27], "600 K": [232, 315, 157, 54], "900 K": [149, 198, 201, 80]}}, "conductivity_over_relaxation_time_1e18_per_ohm_m_s": {"300 K": [0.055, 0.54, 4.8, 30], "600 K": [0.18, 0.52, 4.4, 29], "900 K": [1.1, 1.2, 4.1, 27]}, "conductivity_over_relaxation_time_by_axis_1e18_per_ohm_m_s": {"best conducting": {"300 K": [0.088, 0.87, 7.8, 43], "600 K": [0.25, 0.81, 7.0, 40], "900 K": [1.5, 1.7, 6.3, 37]}, "second": {"300 K": [0.061, 0.6, 5.3, 38], "600 K": [0.25, 0.58, 4.9, 38], "900 K": [1.4, 1.6, 4.7, 37]}, "third": {"300 K": [0.016, 0.16, 1.5, 8.4], "600 K": [0.05, 0.16, 1.4, 8.3], "900 K": [0.29, 0.34, 1.3, 8.0]}}, "undoped_seebeck_coefficient_microvolt_per_K": {"300 K": 66, "600 K": 52, "900 K": 51}, "undoped_seebeck_coefficient_with_scattering_by_density_of_states_microvolt_per_K": {"300 K": 437, "600 K": 274, "900 K": 205}, "undoped_seebeck_coefficient_by_axis_microvolt_per_K": {"best conducting": {"300 K": -230, "600 K": -103, "900 K": -39}, "second": {"300 K": 427, "600 K": 210, "900 K": 128}, "third": {"300 K": 321, "600 K": 164, "900 K": 142}}, "undoped_conductivity_over_relaxation_time_1e18_per_ohm_m_s": {"300 K": 0.0016, "600 K": 0.17, "900 K": 1.1}, "undoped_conductivity_over_relaxation_time_by_axis_1e18_per_ohm_m_s": {"best conducting": {"300 K": 0.0026, "600 K": 0.25, "900 K": 1.5}, "second": {"300 K": 0.0018, "600 K": 0.22, "900 K": 1.4}, "third": {"300 K": 0.00037, "600 K": 0.045, "900 K": 0.28}}, "undoped_carriers_of_each_sign_per_cm3": {"300 K": 1.6e+16, "600 K": 2.2e+18, "900 K": 1.6e+19}, "fermi_level_below_the_valence_band_top_eV": {"300 K": [-0.06, 0.0, 0.11, 0.39], "600 K": [-0.14, -0.06, 0.09, 0.38], "900 K": [-0.12, -0.09, 0.05, 0.36]}, "conductivity_mass_in_electron_masses": {"300 K": [0.51, 0.52, 0.58, 0.94], "600 K": [0.58, 0.58, 0.63, 0.98], "900 K": [0.67, 0.67, 0.71, 1.0]}, "seebeck_mass_in_electron_masses": {"300 K": [0.61, 0.61, 0.64, 1.0], "600 K": [0.65, 0.65, 0.69, 0.98], "900 K": [0.72, 0.72, 0.75, 0.98]}, "highest_power_factor_over_relaxation_time_1e10_W_per_m_K2_s": {"300 K": 3.8, "600 K": 11, "900 K": 21}, "doping_at_that_power_factor_per_cm3": {"300 K": 4e+19, "600 K": 2e+20, "900 K": 5e+20}, "seebeck_coefficient_at_that_power_factor_microvolt_per_K": {"300 K": 138, "600 K": 115, "900 K": 117}, "gap_of_these_bands_eV": 0.38}, "structure": {"cell": {"a": 16.491, "b": 3.671, "c": 7.564, "beta": 104.19}, "sites": [["Ti", "4i", 0.3268, 0, 0.6551], ["Te", "2a", 0, 0, 0], ["Se", "4i", 0.1716, 0, 0.1033], ["Se", "4i", 0.1694, 0, 0.5819], ["Se", "4i", 0.4891, 0, 0.7245]], "relaxed_in": "r²SCAN+rVV10", "starting_structure": "a calculated one from the Alexandria database"}, "ground_state": {"method": "r²SCAN+rVV10", "program": "dft", "energy_above_hull_meV_per_atom": 30, "magnetic_order": "none"}, "notes_on_the_results": {"notes": ["The bands are r²SCAN's, corrected by a fit to HSE06's own levels at 39 k-points. Near the edges the fit misses a point that is left out of it by about 4 meV, on average.", "The bands have a gap of 0.38 eV, against a gap of 0.05 eV in r²SCAN with spin–orbit coupling. HSE06 was made self-consistent on a thin k-mesh, which can widen a narrow gap by about 0.05 eV.", "Within 0.3 eV of their top, the valence bands have maxima at the zone-boundary point k = (0, 0, 0.5) (one valley). Here k is in the reciprocal axes of the conventional cell. Valleys with a barrier of under 15 meV between them count as one.", "The undoped crystal's own electrons and holes change the coefficient by 10 μV/K or more up to 10¹⁹ per cm³ at 600 K and up to 10²⁰ at 900 K, and the second set's often at heavier doping and lower temperature too. Those values hang on the gap, and on giving electrons and holes the same relaxation time.", "The remaining notes are on the crystal's structure and ground state.", "In r²SCAN+rVV10, a gap as narrow as this crystal's is often half the real one, or less."]}, "run_times": {"this_property": ["r²SCAN single point, 2 runs (9 atoms): 11 s (36 k-points) and 24 s (200 k-points) on 4 vCPUs (AMD EPYC).", "r²SCAN single point with band energies (9 atoms, 108 k-points, bands at 179 k-points): 13 s on 16 vCPUs (AMD EPYC).", "r²SCAN single point with band energies (9 atoms, 108 k-points, bands at 22 k-points): 20 s on 4 vCPUs (AMD EPYC).", "r²SCAN+SOC single point with band energies, 8 runs (9 atoms, 96 k-points): from 15 s (bands at 44 k-points) to 49 s (bands at 98 k-points) on 16 vCPUs, summing to 3.5 min.", "Gaussian-process model of a hybrid's correction to the bands, 3 runs: 1 s each on 4 vCPUs (Intel Xeon), summing to 3 s.", "HSE06+SOC single point with band energies, 3 runs (9 atoms, 25 k-points, light settings): from 70 s (bands at 12 k-points) to 99 s (bands at 9 k-points) on 16 vCPUs, summing to 4.5 min.", "BoltzTraP2, band interpolation and Boltzmann transport (9 atoms, 8 bands, 423 irreducible k-points): 6 s on 4 vCPUs (Intel Xeon).", "BoltzTraP2, band interpolation and search for valleys (9 atoms, 8 bands, 423 irreducible k-points): 4 s on 4 vCPUs (Intel Xeon).", "Together these used 2.2 vCPU-hours."]}}